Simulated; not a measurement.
{"formula": "Ce2SnH2", "space_group": "I4/mmm", "property": "plasma frequency and Fermi velocity", "method": {"name": "r²SCAN", "program": "The DFT code and BoltzTraP2 26.3.1", "known_error": "In our tests on 28 metals, its plasma frequencies missed the measured ones by 13% in the median and were mostly too high, most of all in the magnets Fe and FeSn, at 1.7 and 2.6 times the measured."}, "notes": ["BoltzTraP2 interpolated the bands from 1734 irreducible k-points. The sums over the Fermi surface are at 300 K, without spin–orbit coupling. The plasma frequency is Drude's, unscreened. All electrons are taken to have one mean free path λ, which isn't calculated. Correlations that make electrons heavier are left out.", "These are the figures of the magnetic order that is given, and can change much with that order.", "Where Ce's 4f states lie at the Fermi level, their correlation can make the real velocity and plasma frequency far lower.", "The remaining notes are on the crystal's structure and ground state.", "r²SCAN leaves the 4f electron of trivalent Ce at the Fermi level, which can make an insulator a metal. A partly filled 4f shell has several states in r²SCAN, and a calculation can end in one that is up to 0.1 eV per atom above the lowest.", "r²SCAN can give a metal moments that are too large, or that the real one lacks, and can choose the wrong order."], "caution": "Some of these results are doubtful; see the notes after them.", "structure": {"cell": {"a": 4.181, "c": 11.165}, "sites": [["Ce", "4e", 0, 0, 0.3492], ["Sn", "2a", 0, 0, 0], ["H", "4d", 0, 0.5, 0.25]], "relaxed_in": "r²SCAN", "starting_structure": "a calculated one from the Open Quantum Materials Database"}, "values": {"plasma_frequency_eV": 1.35, "rms_fermi_velocity_1e5_m_per_s": 2.47, "resistivity_times_mean_free_path_1e-16_ohm_m2": 74.4, "lowest_plasma_frequency_eV": 1.26, "highest_plasma_frequency_eV": 1.5, "resistivity_times_mean_free_path_along_best_axis_1e-16_ohm_m2": 69.8, "resistivity_times_mean_free_path_along_worst_axis_1e-16_ohm_m2": 77.0}, "ground_state": {"method": "r²SCAN", "program": "dft", "energy_above_hull_meV_per_atom": 0, "magnetic_order": "antiferromagnetic"}, "notes_on_the_results": {"notes": ["The plasma frequency is 1.26 eV in the ab plane and 1.50 along c, with a root mean square of 1.35. On their own k-mesh, these sums have 0.22 states per eV and atom at the Fermi level.", "The resistivity times λ is 77.0 × 10⁻¹⁶ Ω m² in the ab plane and 69.8 along c, with a harmonic mean of 74.4.", "In this method it has few carriers, whose number rests on a slight overlap of the bands, so these figures are only rough."]}, "run_times": {"this_property": ["r²SCAN single point with band energies, 10 runs (10 atoms, 486 k-points, spin-polarised): from 12 s (bands at 50 k-points) to 68 s (bands at 654 k-points) on 16 vCPUs (Intel Xeon), summing to 6.5 min.", "BoltzTraP2, band interpolation and Boltzmann transport, 5 runs (10 atoms, 20 bands): from 7 s (50 irreducible k-points) to 23 s (1,734 irreducible k-points) on 4 vCPUs (AMD EPYC), summing to 55 s.", "Together these used 1.8 vCPU-hours."]}}